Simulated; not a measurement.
{"formula": "YFeAl", "space_group": "Imma", "property": "plasma frequency and Fermi velocity", "method": {"name": "r²SCAN", "program": "The DFT code and BoltzTraP2 26.3.1", "known_error": "In our tests on 28 metals, its plasma frequencies missed the measured ones by 13% in the median and were mostly too high, most of all in the magnets Fe and FeSn, at 1.7 and 2.6 times the measured."}, "notes": ["BoltzTraP2 interpolated the bands from 1814 irreducible k-points. The sums over the Fermi surface are at 300 K, without spin–orbit coupling, averaged over magnetic domains. The plasma frequency is Drude's, unscreened. All electrons are taken to have one mean free path λ, which isn't calculated. Correlations that make electrons heavier are left out.", "These are the figures of the magnetic order that is given, and can change much with that order.", "The remaining notes are on the crystal's structure and ground state.", "r²SCAN puts the magnetic metals Cr, Fe and Co too low in energy beside many of their compounds, so one that has been made can seem unstable, most of all where that element is among its competing phases.", "r²SCAN can give a metal moments that are too large, or that the real one lacks, and can choose the wrong order."], "caution": "The crystal's structure or ground state is in some doubt; see the notes after the results.", "values": {"plasma_frequency_eV": 2.58, "rms_fermi_velocity_1e5_m_per_s": 2.93, "resistivity_times_mean_free_path_1e-16_ohm_m2": 23.8, "lowest_plasma_frequency_eV": 2.35, "highest_plasma_frequency_eV": 2.85, "resistivity_times_mean_free_path_along_best_axis_1e-16_ohm_m2": 20.3, "resistivity_times_mean_free_path_along_worst_axis_1e-16_ohm_m2": 30.0}, "structure": {"cell": {"a": 5.379, "b": 5.496, "c": 7.578}, "sites": [["Y", "4e", 0, 0.25, 0.6218], ["Fe", "4c", 0.25, 0.25, 0.25], ["Al", "4a", 0, 0, 0]], "relaxed_in": "r²SCAN", "starting_structure": "a calculated one from the Materials Project"}, "ground_state": {"method": "r²SCAN", "program": "dft", "energy_above_hull_meV_per_atom": 50, "magnetic_order": "antiferromagnetic", "kind_of_order_is_decided_in_this_method": false}, "notes_on_the_results": {"notes": ["The plasma frequency is 2.85 eV along c, 2.50 along a and 2.35 along b, with a root mean square of 2.58. On their own k-mesh, these sums have 0.55 states per eV and atom at the Fermi level.", "The resistivity times λ is 20.3 × 10⁻¹⁶ Ω m² along c, 23.0 along a and 30.0 along b, with a harmonic mean of 23.8.", "The remaining notes are on the crystal's structure and ground state.", "Another structure of this formula, one from the Materials Project in space group Amm2, lies 18 meV per atom below the crystal.", "The magnetic order is undecided, since the lowest states are too close to rank with confidence.", "In its magnetic order, a distortion strains the crystal by up to 0.3%, which is averaged out in the structure that is given."]}, "run_times": {"this_property": ["r²SCAN single point with band energies, 10 runs (12 atoms, 500 k-points, spin-polarised): from 30 s (bands at 104 k-points) to 47 s (bands at 605 k-points) on 16 vCPUs (AMD EPYC), summing to 6.4 min.", "BoltzTraP2, band interpolation and Boltzmann transport, 4 runs (12 atoms, 16 bands): from 3 s (104 irreducible k-points) to 13 s (1,814 irreducible k-points) on 4 vCPUs (Intel Xeon), summing to 25 s.", "Together these used 1.7 vCPU-hours."]}}